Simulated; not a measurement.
{"material": "amorphous SiO₂/largely crystalline HfO₂ with an oxide layer of Lu", "family": "dipole layers between amorphous silica and largely crystalline hafnia", "design": {"dopant": "Lu", "codopant": null, "share": 50}, "added_cations_1e14_per_cm2": {"Lu": 7.26}, "method": "Learned potentials made this structure. NEP89 quenched the two films, and PET-MAD relaxed them, and then, with every mass set to 25 u, melted the middle of the stack at 5000 K, held it at 3200 K for 4.5 ps, cooled it to 1400 K in 9 ps and then to 100 K, and relaxed it. r²SCAN at 500 eV (PAW, Γ point, dipole correction) then relaxed it for up to 12 steps, towards 0.12 eV/Å. Atoms tagged 0 stayed where the potentials put them, and those tagged 2 moved as one body. The undoped stacks' and crystalline oxides' values were calculated beforehand in the DFT code, with the same PAW files. A threshold shift is the vacuum step of a blank, which is the same stack with a layer of HfO₂, less this stack's.", "check_against_measurements": "This method missed its check: for six elements, differences between mean shifts were 0.32 V off, where 0.25 was allowed and predicting no change gives 0.44. That supports a large change's direction, and not its size. The other quantities are unchecked. No measured shift was compared for Lu.", "limits": "There is no silicon channel, gate metal or fixed charge, and the layer was put at the interface by hand. The potentials have no explicit long-range electrostatics. PET-MAD's energies favour large dipoles more than r²SCAN's do, so it probably exaggerates differences between layers. The slab's free faces can set its gap. The melt's height is fixed by an assumed volume for each oxide, which the added thickness mostly repeats.", "note": "This is one small glass. Its step scatters from glass to glass by 0.6 to 1.2 V, depending on the layer, so only the mean of many is a prediction. A state's shares are as the DFT code divides it among the atoms, and another division would give other shares.", "zero_of_the_shifts": "The blank only adds HfO₂ to HfO₂, which should shift nothing, yet its vacuum step lies 0.26 ± 0.05 V from that of the stack with no layer, for an unknown cause. So the zero of these shifts is unsure by about that much, and those from the blank were mostly more negative than the measured ones. This layer's mean shift is negative from the blank and positive from the stack with no layer, so the calculation doesn't show which way it moves a threshold.", "threshold_shift_of_all_cells_V": {"mean": -0.252, "standard_error": 0.076, "cells": 128, "mean_from_the_stack_with_no_layer": 0.013}, "r2SCAN": {"vacuum_step_hafnia_less_silica_eV": -1.706, "slab_gap_eV": 3.373, "highest_filled_state_shares": {"Si": 0.02, "O": 0.92, "Hf": 0.01, "Lu": 0.06}, "lowest_empty_state_shares": {"Si": 0.0, "O": 0.44, "Hf": 0.56, "Lu": 0.0}, "threshold_shift_V": 0.744, "largest_force_left_eV_per_angstrom": 0.074, "dopants": {"Lu": {"effective_coordination_number": 5.67, "oxygen_bond_angstrom": 2.224, "share_of_its_oxygens_on_Si": 0.52, "share_of_its_oxygens_on_Hf": 0.59}}, "Si_O_Si_bridges": 39, "oxygens_on_one_Si": 18, "O_O_bonds": 0}, "structure_from_the_learned_potentials": {"cell_angstrom": [10.5, 10.5, 29.0], "elements": "Si O Si O O Si Si O Si O O O O Si O Si O O O O Si O Si O O Si Si Si O O O O Si O O Si O O O Si O O O Si O Si O O O O O O O Si Si O O O O O O O Si Si Si O Si O O Si O O Hf Hf Hf Hf Hf O O O Hf Hf O Hf Hf O O O O O O Hf O O O O O O Hf Hf O Hf O O O O O O Hf O O O Hf O Hf O Hf Hf O O O O O Hf O Hf O O O O O Hf Hf O Hf Hf O O O O O O O O Lu Lu Lu Lu O O O O Lu O O Lu O O O O Lu O Lu O", "tags": "11110010100100000000010111100001010100101010001010110011000111111111001122212222211122112112121211111212111212122212112122121212122112212111212211111111111111111111", "positions_angstrom": [[6.871, 4.755, 9.118], [3.964, 1.183, 13.456], [6.32, 6.527, 16.8], [9.863, 10.332, 12.496], [0.617, 8.298, 5.782], [5.634, 7.336, 8.462], [3.924, 3.884, 10.136], [6.863, 6.361, 8.912], [9.645, 0.816, 11.218], [8.092, 10.269, 7.858], [0.619, 5.64, 5.917], [4.858, 8.033, 9.698], [3.835, 1.949, 5.291], [0.667, 4.243, 6.747], [4.625, 6.351, 7.636], [8.202, 0.136, 6.263], [4.425, 3.103, 7.533], [7.179, 9.641, 5.451], [0.771, 4.534, 8.346], [8.822, 2.155, 8.492], [4.677, 1.736, 8.371], [5.421, 4.29, 9.643], [8.435, 2.931, 7.125], [2.69, 9.739, 9.645], [3.561, 4.064, 11.696], [10.327, 6.554, 15.703], [3.852, 10.12, 13.177], [1.352, 7.004, 6.377], [7.817, 1.752, 6.14], [5.42, 7.312, 5.29], [9.778, 3.491, 6.425], [0.371, 8.666, 10.207], [3.579, 0.453, 5.934], [6.716, 6.357, 12.511], [2.006, 3.444, 6.315], [3.711, 8.812, 10.522], [9.753, 10.49, 5.783], [1.272, 7.04, 8.011], [2.728, 7.651, 11.162], [5.799, 8.831, 5.856], [4.393, 9.686, 11.674], [2.869, 7.014, 5.829], [9.109, 5.603, 15.403], [7.788, 0.97, 8.906], [6.238, 1.427, 8.695], [0.658, 9.84, 6.279], [7.738, 4.585, 10.482], [2.009, 0.063, 5.725], [0.903, 6.091, 10.512], [0.725, 9.852, 7.888], [8.246, 0.509, 10.394], [6.272, 9.855, 17.643], [3.978, 0.544, 7.512], [3.627, 3.347, 6.137], [1.07, 7.603, 11.159], [0.422, 0.692, 10.18], [5.976, 8.555, 7.449], [4.214, 4.76, 5.538], [7.401, 4.099, 7.648], [3.736, 5.488, 13.957], [0.642, 7.491, 12.684], [3.878, 2.26, 9.725], [7.329, 4.934, 12.05], [1.56, 5.724, 9.05], [9.843, 3.383, 12.899], [9.571, 2.345, 11.693], [1.085, 9.921, 9.446], [8.812, 4.669, 12.772], [4.566, 9.791, 5.373], [4.319, 6.324, 6.033], [4.655, 9.111, 14.199], [2.985, 5.028, 9.363], [6.906, 4.321, 22.178], [9.494, 2.568, 23.277], [4.244, 9.57, 23.27], [2.878, 5.461, 15.962], [9.496, 9.568, 23.274], [8.347, 0.822, 23.702], [5.497, 6.069, 21.694], [2.776, 6.07, 21.889], [1.66, 4.321, 22.181], [3.916, 6.205, 19.394], [0.8, 0.402, 15.217], [8.067, 3.108, 18.906], [9.493, 6.067, 23.276], [5.538, 4.324, 23.653], [1.832, 7.713, 19.959], [1.334, 4.381, 20.027], [0.287, 7.823, 23.643], [5.501, 6.122, 18.165], [2.578, 9.869, 17.447], [1.66, 7.822, 22.173], [7.985, 0.31, 15.861], [8.346, 4.321, 23.705], [2.588, 5.747, 18.05], [0.287, 4.316, 23.651], [9.506, 7.315, 19.755], [1.246, 0.593, 20.009], [0.52, 6.151, 19.171], [0.472, 9.439, 13.871], [2.888, 2.32, 18.551], [6.909, 7.816, 22.175], [4.513, 0.794, 16.277], [2.773, 2.573, 21.893], [7.346, 0.517, 20.082], [2.291, 9.627, 13.246], [6.065, 2.376, 18.428], [0.249, 2.563, 21.695], [0.987, 2.571, 19.237], [8.028, 6.067, 21.883], [6.868, 7.937, 20.09], [5.494, 2.579, 21.693], [6.91, 0.821, 22.175], [2.773, 9.572, 21.881], [9.384, 10.371, 19.983], [5.536, 0.822, 23.642], [4.524, 2.522, 19.664], [2.636, 9.606, 19.328], [8.347, 7.814, 23.702], [9.399, 9.7, 18.258], [8.022, 2.573, 21.888], [3.097, 7.825, 23.7], [7.783, 6.777, 17.536], [4.244, 2.572, 23.279], [0.64, 2.436, 17.311], [1.658, 0.821, 22.175], [9.503, 1.808, 19.418], [3.096, 0.819, 23.701], [9.329, 2.722, 14.299], [0.246, 9.572, 21.689], [5.537, 7.821, 23.646], [5.845, 9.627, 19.542], [6.381, 1.409, 16.559], [3.096, 4.324, 23.71], [4.245, 6.072, 23.279], [7.895, 6.26, 19.473], [5.496, 9.567, 21.686], [4.266, 8.339, 19.169], [0.222, 6.643, 17.284], [7.034, 4.417, 20.061], [0.252, 6.066, 21.696], [4.152, 4.387, 20.034], [0.287, 0.816, 23.649], [8.02, 9.568, 21.893], [5.341, 6.963, 14.075], [2.523, 1.562, 16.396], [4.508, 3.198, 13.709], [2.01, 5.448, 12.728], [4.226, 0.408, 19.805], [9.335, 4.724, 18.969], [6.359, 7.93, 15.916], [6.153, 5.451, 15.621], [8.274, 8.861, 16.65], [0.859, 3.826, 12.975], [6.085, 2.66, 15.133], [4.46, 9.147, 16.402], [1.234, 6.032, 14.967], [6.426, 3.85, 12.869], [3.156, 3.484, 15.611], [9.974, 8.155, 15.262], [9.7, 1.586, 15.976], [3.975, 7.085, 16.018], [7.694, 4.112, 14.861], [8.101, 2.882, 16.932]]}, "structure_after_r2SCAN": {"cell_angstrom": [10.5, 10.5, 29.0], "elements": "Si O Si O O Si Si O Si O O O O Si O Si O O O O Si O Si O O Si Si Si O O O O Si O O Si O O O Si O O O Si O Si O O O O O O O Si Si O O O O O O O Si Si Si O Si O O Si O O Hf Hf Hf Hf Hf O O O Hf Hf O Hf Hf O O O O O O Hf O O O O O O Hf Hf O Hf O O O O O O Hf O O O Hf O Hf O Hf Hf O O O O O Hf O Hf O O O O O Hf Hf O Hf Hf O O O O O O O O Lu Lu Lu Lu O O O O Lu O O Lu O O O O Lu O Lu O", "tags": "11110010100100000000010111100001010100101010001010110011000111111111001122212222211122112112121211111212111212122212112122121212122112212111212211111111111111111111", "positions_angstrom": [[6.902, 4.756, 9.094], [3.939, 1.061, 13.71], [6.8, 6.35, 16.688], [9.97, 10.369, 12.476], [0.617, 8.298, 5.782], [5.634, 7.336, 8.462], [3.986, 3.847, 10.116], [6.863, 6.361, 8.912], [9.69, 0.808, 11.173], [8.092, 10.269, 7.858], [0.619, 5.64, 5.917], [4.863, 8.024, 9.708], [3.835, 1.949, 5.291], [0.667, 4.243, 6.747], [4.625, 6.351, 7.636], [8.202, 0.136, 6.263], [4.425, 3.103, 7.533], [7.179, 9.641, 5.451], [0.771, 4.534, 8.346], [8.822, 2.155, 8.492], [4.677, 1.736, 8.371], [5.459, 4.274, 9.605], [8.435, 2.931, 7.125], [2.717, 9.728, 9.646], [3.782, 3.97, 11.699], [10.696, 6.362, 15.467], [3.943, 10.018, 13.215], [1.352, 7.004, 6.377], [7.817, 1.752, 6.14], [5.42, 7.312, 5.29], [9.778, 3.491, 6.425], [0.387, 8.66, 10.164], [3.579, 0.453, 5.934], [6.891, 6.339, 12.395], [2.006, 3.444, 6.315], [3.725, 8.811, 10.538], [9.753, 10.49, 5.783], [1.272, 7.04, 8.011], [2.729, 7.628, 11.149], [5.799, 8.831, 5.856], [4.447, 9.716, 11.661], [2.869, 7.014, 5.829], [9.444, 5.44, 15.284], [7.788, 0.97, 8.906], [6.238, 1.427, 8.695], [0.658, 9.84, 6.279], [7.834, 4.552, 10.395], [2.009, 0.063, 5.725], [0.888, 6.094, 10.483], [0.725, 9.852, 7.888], [8.274, 0.482, 10.381], [6.776, 9.718, 17.505], [3.978, 0.544, 7.512], [3.627, 3.347, 6.137], [1.046, 7.592, 11.126], [0.468, 0.697, 10.144], [5.976, 8.555, 7.449], [4.214, 4.76, 5.538], [7.401, 4.099, 7.648], [4.012, 5.374, 13.882], [0.579, 7.538, 12.627], [3.878, 2.236, 9.717], [7.51, 4.917, 11.965], [1.565, 5.718, 9.046], [10.077, 3.411, 12.667], [9.604, 2.365, 11.542], [1.114, 9.915, 9.431], [9.013, 4.678, 12.65], [4.566, 9.791, 5.373], [4.319, 6.324, 6.033], [4.818, 8.993, 14.153], [2.977, 5.004, 9.449], [7.412, 4.077, 22.008], [9.999, 2.324, 23.107], [4.749, 9.326, 23.099], [3.022, 5.394, 15.888], [10.001, 9.324, 23.104], [8.852, 0.577, 23.532], [6.003, 5.825, 21.524], [3.281, 5.826, 21.719], [2.165, 4.077, 22.011], [4.477, 5.973, 19.309], [1.116, 0.268, 15.112], [8.543, 2.912, 18.711], [9.998, 5.823, 23.106], [6.043, 4.08, 23.483], [2.375, 7.467, 19.814], [1.805, 4.116, 19.872], [0.793, 7.579, 23.473], [6.036, 5.907, 18.064], [2.934, 9.672, 17.33], [2.166, 7.577, 22.003], [8.432, 0.209, 15.678], [8.851, 4.077, 23.535], [3.12, 5.504, 18.027], [0.792, 4.072, 23.48], [10.104, 7.045, 19.493], [1.711, 0.364, 19.844], [1.095, 5.846, 18.949], [0.596, 9.361, 13.778], [3.365, 2.087, 18.384], [7.414, 7.572, 22.004], [4.93, 0.607, 16.278], [3.278, 2.329, 21.723], [7.832, 0.299, 19.937], [2.418, 9.448, 13.172], [6.546, 2.177, 18.297], [0.754, 2.319, 21.525], [1.48, 2.326, 19.024], [8.533, 5.823, 21.713], [7.386, 7.708, 19.924], [6.0, 2.335, 21.523], [7.416, 0.577, 22.005], [3.278, 9.327, 21.711], [9.88, 10.188, 19.827], [6.042, 0.578, 23.472], [4.982, 2.278, 19.496], [3.106, 9.372, 19.183], [8.852, 7.57, 23.532], [9.813, 9.455, 18.15], [8.528, 2.328, 21.718], [3.602, 7.58, 23.53], [8.277, 6.643, 17.366], [4.749, 2.328, 23.109], [1.105, 2.291, 17.118], [2.163, 0.576, 22.005], [9.973, 1.598, 19.194], [3.602, 0.575, 23.53], [9.739, 2.728, 14.111], [0.751, 9.328, 21.519], [6.043, 7.577, 23.476], [6.34, 9.403, 19.381], [6.785, 1.254, 16.402], [3.602, 4.08, 23.54], [4.75, 5.827, 23.109], [8.457, 6.049, 19.285], [6.001, 9.322, 21.516], [4.771, 8.158, 18.871], [0.988, 6.152, 16.923], [7.58, 4.217, 19.903], [0.758, 5.822, 21.526], [4.649, 4.14, 19.923], [0.792, 0.572, 23.479], [8.525, 9.324, 21.722], [5.573, 6.834, 14.023], [2.947, 1.378, 16.085], [4.736, 3.154, 13.669], [2.318, 5.447, 12.547], [4.71, 0.168, 19.675], [9.847, 4.509, 18.72], [6.688, 7.766, 15.84], [6.517, 5.315, 15.501], [8.625, 8.778, 16.525], [1.084, 3.85, 12.553], [6.39, 2.485, 14.982], [4.819, 8.957, 16.387], [1.528, 5.939, 14.575], [6.65, 3.815, 12.8], [3.434, 3.423, 15.523], [10.323, 7.99, 15.255], [10.106, 1.566, 15.768], [4.198, 6.942, 15.94], [7.992, 3.966, 14.704], [8.485, 2.771, 16.74]]}, "run_times": ["melt and quench of 2 cells with the learned potential PET-MAD, 64 runs (164 atoms): 2,737 to 4,659 s each on 4 vCPUs (AMD EPYC, Intel Xeon).", "r²SCAN relaxation, 128 runs (164 atoms): 130 to 1,307 s each on 16 vCPUs (AMD EPYC, Intel Xeon).", "HSE06 single point, 4 runs (164 atoms): 473 to 563 s each on 16 vCPUs (AMD EPYC)."]}